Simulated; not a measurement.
{"formula": "RbAg2BrCl2", "space_group": "P2_1/m", "property": "orbital make-up of the electronic states", "method": {"name": "r²SCAN+rVV10, with Löwdin's projections of the states", "program": "our DFT code", "known_error": "In our tests on 61 crystals, our DFT code and VASP agreed within 0.05 eV on a centre and 1 point on a share nine times in ten, but another choice of orbitals often changes a share by 10 to 60% of itself, and typically moves a centre by 0.1 eV, or by 0.3 for an early metal's d and 0.7 for a metal's p."}, "notes": ["Our DFT code projects the states on free atoms' orbitals, made orthogonal by Löwdin's method, and our own script averages over energy, so counts and shares are approximate.", "A shell's centre is the mean energy of the middle 80% of its filled states, over all its element's atoms, and its marks are the means around their 10% and 90% points. Its count includes its share of the bonds, so a formally empty shell has one too.", "Energies are from the valence-band top, and states are counted down to −12 eV, or −17 for Rb 4p, Br 4p and Cl 3p. A shell may have gaps between its marks, so its centre is a mean and needn't be a level. Weight in a distant band can pull a mark far out, and the centre too.", "The shares of the highest filled and the lowest empty state are means over any states that are degenerate with them. Those within 0.3 eV can differ, since a flatter band nearby can outweigh that state.", "These states are calculated without spin–orbit coupling, which would split Br 4p and Rb 4p.", "The remaining notes are on the crystal's structure and ground state.", "r²SCAN+rVV10 puts Cu's and Ag's filled d levels too high, so such a compound's gap is typically 1 to 2 eV too narrow, and can close."], "caution": "Some of these results are doubtful; see the notes after them.", "values": {"filled_shells": {"Rb 4p": {"electrons_per_atom": 6.0, "centre_eV": -9.32, "lower_mark_eV": -9.4, "upper_mark_eV": -9.3}, "Ag 4d": {"electrons_per_atom": 9.9, "centre_eV": -2.28, "lower_mark_eV": -3.7, "upper_mark_eV": -0.5}, "Br 4p": {"electrons_per_atom": 5.5, "centre_eV": -2.19, "lower_mark_eV": -3.9, "upper_mark_eV": -0.3}, "Cl 3p": {"electrons_per_atom": 5.7, "centre_eV": -1.79, "lower_mark_eV": -3.6, "upper_mark_eV": -0.2}}, "shares_within_0.3_eV_of_the_valence_band_top_percent": {"Cl 3p": 43, "Ag 4d": 36, "Br 4p": 19, "the rest": 1}, "shares_within_0.3_eV_of_the_conduction_band_bottom_percent": {"Br 4p": 15, "Cl 3p": 9, "Ag 4d": 2, "the rest": 74}, "shares_of_the_highest_filled_state_percent": {"Cl 3p": 53, "Ag 4d": 33, "Br 4p": 14, "the rest": 1}, "shares_of_the_lowest_empty_state_percent": {"Br 4p": 14, "Cl 3p": 7, "Ag 4d": 2, "the rest": 78}}, "structure": {"cell": {"a": 7.577, "b": 5.715, "c": 8.051, "beta": 108.66}, "sites": [["Rb", "2e", 0.1525, 0.25, 0.3248], ["Ag", "4f", 0.3978, 0.0017, 0.8155], ["Br", "2e", 0.7268, 0.25, 0.9354], ["Cl", "2e", 0.0952, 0.25, 0.7142], ["Cl", "2e", 0.6105, 0.25, 0.4467]], "relaxed_in": "r²SCAN+rVV10", "starting_structure": "a calculated one from the Alexandria database"}, "ground_state": {"method": "r²SCAN+rVV10", "program": "our DFT code", "energy_above_hull_meV_per_atom": 46, "magnetic_order": "none"}, "notes_on_the_results": {"notes": ["The highest energy at which Rb 4p holds most of the states is −9.23 eV, and the next band begins 4.85 eV above that.", "The rest of the states lies in shells that aren't named, such as most elements' outer s, or in no orbital, as between the atoms. At the conduction-band bottom it is so large that the named shells are a poor description. Most metals' empty p shells aren't projected on, so their neighbours' counts and shares take in part of that weight."]}, "run_times": {"this_property": ["Our DFT code, r²SCAN+rVV10 single point with density of states (12 atoms, 80 k-points, 640-point k-mesh for the density of states): 48 s on 16 vCPUs (Intel Xeon)."]}}